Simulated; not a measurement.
{"formula": "BiBr", "space_group": "C2/m", "property": "electric field gradients and quadrupole couplings", "method": {"name": "r²SCAN+rVV10", "program": "dft", "known_error": "In our tests on 74 crystals, 83 quadrupole couplings of various elements lay typically 10% from the measured ones, and within 25% four times in five, though small ones can be far off."}, "notes": ["The gradients are for atoms at rest. Vzz is the tensor's principal value of largest size. A coupling is the size of eQVzz/h, for the isotope's tabulated quadrupole moment Q (Stone, IAEA, INDC(NDS)-0833, 2021, and for Bi arXiv:2503.19488). A site's number counts its element's sites in the structure's order. The gradients are calculated with harder PAW data than usual, which can change the gradients at elements other than Bi by about a tenth.", "Spin–orbit coupling is left out, which can move the gradients at and beside Bi. In our tests it moved some heavy elements' by next to nothing, and Bi's in Bi₂Se₃ by over half.", "The remaining notes are on the crystal's structure and ground state.", "Without spin–orbit coupling, the gap in r²SCAN+rVV10 of a compound of Pb, Bi or Po can be far wider than the real one, as it is in PbTe and Bi₂Te₃.", "With spin–orbit coupling a gap in r²SCAN+rVV10 is usually too narrow, so it needn't be nearer the real one than the gap without."], "caution": "Some of these results are doubtful; see the notes after them.", "values": {"sites": {"Bi1": {"Vzz_1e21_V_per_m2": -152, "asymmetry": 0.02, "Vzz_axis": "towards a neighbouring Bi", "isotope": "209Bi", "quadrupole_coupling_size_MHz": 1549, "highest_NQR_line_MHz": 258}, "Bi2": {"Vzz_1e21_V_per_m2": 20.0, "asymmetry": 0.54, "Vzz_axis": "towards a neighbouring Bi", "isotope": "209Bi", "quadrupole_coupling_size_MHz": 204, "highest_NQR_line_MHz": 33.3}, "Bi3": {"Vzz_1e21_V_per_m2": 14.3, "asymmetry": 0.86, "Vzz_axis": "towards a neighbouring Bi", "isotope": "209Bi", "quadrupole_coupling_size_MHz": 146, "highest_NQR_line_MHz": 22.8}, "Bi4": {"Vzz_1e21_V_per_m2": -157, "asymmetry": 0.02, "Vzz_axis": "along c (towards a neighbouring Bi)", "isotope": "209Bi", "quadrupole_coupling_size_MHz": 1598, "highest_NQR_line_MHz": 266}, "Br1": {"Vzz_1e21_V_per_m2": -22.6, "asymmetry": 0.08, "isotope": "79Br", "quadrupole_coupling_size_MHz": 169, "highest_NQR_line_MHz": 84.5}, "Br2": {"Vzz_1e21_V_per_m2": -21.5, "asymmetry": 0.18, "isotope": "79Br", "quadrupole_coupling_size_MHz": 160, "highest_NQR_line_MHz": 80.6}, "Br3": {"Vzz_1e21_V_per_m2": -25.3, "asymmetry": 0.12, "isotope": "79Br", "quadrupole_coupling_size_MHz": 189, "highest_NQR_line_MHz": 94.6}, "Br4": {"Vzz_1e21_V_per_m2": -26.2, "asymmetry": 0.12, "isotope": "79Br", "quadrupole_coupling_size_MHz": 196, "highest_NQR_line_MHz": 98.0}}}, "structure": {"cell": {"a": 13.512, "b": 4.234, "c": 20.27, "beta": 107.04}, "sites": [["Bi", "4i", 0.0757, 0, 0.3469], ["Bi", "4i", 0.17, 0, 0.9972], ["Bi", "4i", 0.1725, 0, 0.5031], ["Bi", "4i", 0.2074, 0, 0.1528], ["Br", "4i", 0.1364, 0, 0.8145], ["Br", "4i", 0.2972, 0, 0.6858], ["Br", "4i", 0.4443, 0, 0.3736], ["Br", "4i", 0.4486, 0, 0.8817]], "relaxed_in": "r²SCAN+rVV10", "starting_structure": "a measured one from the Crystallography Open Database"}, "ground_state": {"method": "r²SCAN+rVV10", "program": "dft", "energy_above_hull_meV_per_atom": 13, "magnetic_order": "none"}, "notes_on_the_results": {"notes": ["By Löwdin's projections, Bi1's p orbital along the axis of Vzz holds 1.14 electrons, and the two across it 0.62 each on average; Bi2's p orbital along the axis of Vzz holds 0.94 electrons, and the two across it 1.03 each on average; Bi4's p orbital along the axis of Vzz holds 1.16 electrons, and the two across it 0.62 each on average. These counts move charge from anions to cations, so they compare only between sites with like neighbours, and to about 0.03 electron. In our tests such counts followed large changes of a gradient, but not always those of about 10%.", "Where the asymmetry is near 1, Vzz's sign and axis say little."]}, "run_times": {"this_property": ["r²SCAN+rVV10 single point with electric field gradients (16 atoms, 90 k-points, 800 eV cutoff): 56 s on 16 vCPUs (AMD EPYC).", "r²SCAN+rVV10 single point (16 atoms, 90 k-points): 18 s on 16 vCPUs (AMD EPYC).", "Together these used 20 vCPU-minutes."]}}